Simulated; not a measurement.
{"formula": "HfMo2O8", "space_group": "C2/c", "property": "point defect", "of": {"defect": "Mo on Hf's site"}, "method": {"name": "HSE06 supercell at one k-point, with the atoms held where r²SCAN left them after a search in PBEsol, and corrected for its size", "program": "VASP 6.6.1, with our DFT code for the band gap and the permittivities, and pydefect 0.10.1 for the correction", "known_error": "This sort of defect wasn't checked systematically, but donors' levels deeper than 0.1 eV were 0.3 eV from measured ones on average, and anion vacancies' 0.5 eV."}, "notes": ["Charges from +2 to −2 were calculated, in a supercell of 88 atoms whose images lie 10.8 Å apart. There, at one mean-value k-point, away from Γ, VASP relaxed 20 defect structures with PBEsol, and then, with r²SCAN, the best at each charge that the defect held. A relaxation stops, often at its first step in the second functional, once it is predicted to gain under 4 meV more in the first or 8 meV in the second, and that gain is counted. One that runs out of steps may have up to 50 meV left. The size correction (after Kumagai and Oba) uses a static permittivity of 10.8 to 15.3 by axis.", "Where Mo has a partly filled d or f shell, its levels are less sure, since its structures and spins are r²SCAN's, and a hybrid too can misplace such a shell.", "Each charge's spin was chosen in PBEsol, at a k-point that splits degenerate levels, so a higher one may be the true one. Only the nearest neighbours are listed, so longer bonds may be left out.", "In such a compound of Mo, HSE06's gap may be too wide as well as too narrow, and the levels' depths err with it.", "The remaining notes are on the crystal's structure and ground state.", "In a wide-gap oxide of Ti, V, Nb, Ta, Mo or W, the gap in r²SCAN is typically 0 to 15% below the measured edge of absorption, by our tests."], "caution": "Some of these results are doubtful; see the notes after them.", "values": {"host_band_gap_eV": 4.38, "stable_charges": null, "transition_levels": [{"charges": "+2/+1", "above_valence_band_eV": 2.12, "below_conduction_band_eV": 2.26}, {"charges": "+1/0", "above_valence_band_eV": 2.83, "below_conduction_band_eV": 1.55}, {"charges": "0/-1", "above_valence_band_eV": null, "below_conduction_band_eV": null}]}, "structure": {"cell": {"a": 11.453, "b": 7.882, "c": 7.444, "beta": 122.28}, "sites": [["Hf", "4e", 0, 0.0192, 0.25], ["Mo", "8f", 0.2179, 0.278, 0.7577], ["O", "8f", 0.0931, 0.1127, 0.58], ["O", "8f", 0.1333, 0.4629, 0.6639], ["O", "8f", 0.1451, 0.2034, 0.2873], ["O", "8f", 0.1534, 0.1644, 0.9381]], "relaxed_in": "r²SCAN", "starting_structure": "a calculated one from the Materials Project"}, "ground_state": {"method": "r²SCAN", "program": "our DFT code", "energy_above_hull_meV_per_atom": 0, "magnetic_order": "none"}, "notes_on_the_results": {"notes": ["VASP then ran HSE06 on five of the defect's structures and on the perfect cell, with the atoms held. Those are the states that were stable in r²SCAN or might become so, and the hybrid hasn't tested any other charge. The valence-band top is the perfect cell's highest level, moved by r²SCAN's step from its k-point to the true top, and the gap of 4.4 eV is HSE06's by our DFT code. These values leave out spin–orbit coupling, which hardly changes the ground state's gap.", "The study in r²SCAN has these doubts. At a charge of −1, but for the move of the conduction-band bottom to HSE06's, electrons are bound hardly more deeply than in the perfect crystal, if at all, and may lie on the host. So that charge isn't counted. Whether a charge more negative than 0 is stable isn't known, since that turns on an energy that this method can't give. The hybrid ran only on its structures, so a level beside a charge of −1 isn't settled here either.", "As the Fermi level rises through the gap, the defect's charge seems to go from +2 to +1, then 0, then −1. (+2/+1) lies 2.12 eV above the valence-band top and 2.26 eV below the conduction-band bottom. (+1/0) lies 2.83 eV above the valence-band top and 1.55 eV below the conduction-band bottom. (0/−1) isn't settled, and came out 4.11 eV above the valence-band top and 0.27 eV below the conduction-band bottom.", "Counting from the valence-band top, the study from r²SCAN's energies, in the same gap, has (+2/+1) at 2.40 eV; (+1/0) at 2.99 eV; (0/−1) at 4.01 eV. Not all of that study's levels are settled.", "At a charge of +2, it has 8 O at 1.91 to 2.22 Å, where Hf had 8 O at 2.11 to 2.29 Å. At a charge of +1, with one unpaired electron and 85% of the atoms' spin on one Mo, it has 8 O at 2.01 to 2.21 Å, where Hf had 8 O at 2.11 to 2.29 Å. At a charge of 0, with two unpaired electrons and 84% of the atoms' spin on one Mo, it has 7 O at 1.97 to 2.17 Å, where Hf had 8 O at 2.11 to 2.29 Å (of which 1 O is now 2.79 Å away). At a charge of −1, with one unpaired electron and 85% of the atoms' spin on two Mo, it has 7 O at 1.91 to 2.23 Å, where Hf had 8 O at 2.11 to 2.29 Å (of which 1 O is now 2.84 Å away).", "At a charge of −1, HSE06 leaves a force of 1.5 eV/Å, net of any in the perfect cell, on an atom, so that state might gain up to some tenths of an eV by relaxing.", "Another form of this crystal is 3 meV per atom lower, so this one may be unstable to a distortion that this supercell can't hold."]}, "run_times": {"this_property": ["Our DFT code, r²SCAN single point (22 atoms, 36 k-points): 14 s on 4 vCPUs (AMD EPYC).", "Our DFT code, HSE06 single point with band energies (22 atoms, 3×3×3 k-mesh, bands at 3 k-points): 88 s on 16 vCPUs (AMD EPYC).", "Our DFT code, r²SCAN single point with band energies (22 atoms, 75 k-points, bands at 4 k-points): 17 s on 4 vCPUs (AMD EPYC).", "Our DFT code, r²SCAN DFPT Γ-point phonons, permittivity and Born charges with their ground state (22 atoms, 36 k-points, further k-points of its own for the field's response): 57 s on 16 vCPUs (AMD EPYC).", "pydefect, finite-size charge corrections, 22 runs: 2 to 4 s each on 4 vCPUs (AMD EPYC), summing to 65 s.", "Its runs, timed or not, include those on the perfect crystal, and the semilocal search for the defect's structures."]}}